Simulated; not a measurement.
{"subject": "Diffusion of one Zn adatom on W(110)", "series": ["Adatoms on W(110), in which the adatom changes", "Zn adatoms on metals' bcc (110) faces, in which the substrate's metal changes"], "substrate": "The cell has W₆₄ and one adatom, in 10.95 × 10.95 Å at 109°, and is 22.2 Å high. It was cut from the bcc crystal (a = 3.162 Å in r²SCAN+rVV10), with close-packed rows along x, and its lowest 32 atoms are held. The clean slab was relaxed in each semilocal method, also from one random shake, which found nothing lower by over 0.02 eV. No other reconstruction was tried, whatever the real face does.", "method": {"r²SCAN+rVV10": "Plane-wave PAW in the DFT code, with a cutoff of 450 eV (the middle of a smooth one), 3 × 3 k-points centred on Γ, Gaussian smearing of 0.15 eV extrapolated to zero, and a dipole correction. Sites and saddles were run without spin, unless a test of each found a lower magnetic state. Each site and saddle is converged to 0.03 eV/Å on DFT's own forces, and each saddle's DFT curvature along its path is negative or nearly zero, unless a doubt says otherwise. Forces had an SCF tolerance of 1e-6 eV an atom, which is looser than the default. Each energy had the default, and the program's search for lower electronic states.", "PBEsol": "Converged in the same way at its own lattice constant (-0.2%), with a cutoff of 420 eV. Its points began at r²SCAN+rVV10's, and it had no search of its own for other sites or paths.", "RPBE": "Converged in the same way at its own lattice constant (+1.1%), with a cutoff of 420 eV. Its points began at r²SCAN+rVV10's, and it had no search of its own for other sites or paths.", "search": "The learned potential PET-MAD-S v1.6.0, corrected to this case's 10 r²SCAN+rVV10 points, proposed the structures. From 6 unlike places it found 1 site and traced 2 paths between sites, and 2 exchanges with one surface atom, of which DFT followed the lowest if it came within about 0.6 eV of the hops. Every energy here is DFT's, but which sites a saddle joins, and the stability of each point in other directions, rest on that corrected potential. An exchange that DFT didn't follow can still end far below the adatom's lowest site.", "left_out": "The energies have no zero-point or thermal part, and no spin–orbit coupling. The cell is neutral, and the surface has no defects but those named."}, "known_errors": ["Against 87 measured barriers on flat faces, mostly of metals, r²SCAN+rVV10's median error is 26% (0.08 eV), more often too high than too low, which misses our mark of 20%. Between cases that share an adatom or a substrate and differ by over 0.1 eV, it has the right order in 169 of 186 pairs, with a mean error of 47% of the mean difference. The measurements have errors too, and those of different laboratories sometimes differ severalfold. On the 67 that all three have, the median errors are 25% in r²SCAN+rVV10, 26% in PBEsol and 19% in RPBE.", "Against 26 measured adsorption energies of metal atoms, nearly all on metals, r²SCAN+rVV10's median error is 26% (0.53 eV; always guessing the measured median gives 15%), and it binds too strongly in 21. That misses our mark of 10%.", "A harder search from other starts, begun on another potential, was made for 24 random cases of this sort. It changed none of 31 barriers by over 0.03 eV, and 2 more had a value in only one of the searches. Rearranged structures are only met by chance, and it met one over 0.1 eV below the usual search's lowest in 1 of those cases. In one its lowest site was 1.6 eV (20%) higher.", "In 15 random cases on flat metals, two more layers with a finer k-mesh and more vacuum changed barriers by a mean of 0.01 eV (2% of their mean size) and at most 0.03 eV, and adsorption energies by a mean of 0.04 eV (1% or less of their mean size) and at most 0.14 eV. In 1 case the larger cell gave no barrier. In one more the two cells' lowest sites were unlike structures, 2.8 eV apart.", "In 11 random cases on flat metals, a wider cell changed barriers by a mean of 0.01 eV (3% of their mean size) and at most 0.07 eV, and adsorption energies by a mean of 0.04 eV (1% of their mean size) and at most 0.11 eV. In one more the two cells' lowest sites were unlike structures, 1.1 eV apart."], "meanings": "An adsorption energy is from the clean slab and the free atom, and is negative where the atom binds. A barrier for hopping is the highest saddle on the lowest route that was found from the adatom's lowest site to a copy of it, less that site's energy. A structure counts as rearranged, and not as a site, if an atom of the slab has left its place, or if the adatom lies over 2 Å below where it would touch the slab from above (by covalent radii).", "energies_eV": {"barrier for hopping, in the easiest direction": {"r²SCAN+rVV10": 0.316, "PBEsol": 0.294, "RPBE": 0.216}, "adsorption energy": {"r²SCAN+rVV10": -1.996, "PBEsol": -1.868, "RPBE": -1.175}}, "agreement_between_methods": ["The barrier for hopping spans 0.100 eV among these 3 methods, or 36% of their mean size.", "The adsorption energy spans 0.821 eV among these 3 methods, or 49% of their mean size.", "They agree on the sign of each energy that more than one of them gives."], "rates_per_second": {"about": "At 25, 100, 250 and 400 °C, for crossing one copy of that saddle from the site that its barrier counts from, by transition-state theory with no tunnelling or recrossing. Every method takes r²SCAN+rVV10's prefactors, which treat the adatom alone, on a held slab, as a quantum harmonic oscillator. The prefactors haven't been checked against measurements, and an error of 0.1 eV in a barrier changes a rate 49-fold at 25 °C and 5.6-fold at 400 °C.", "hopping, in the easiest direction": {"prefactor": "2.1e12, 2.1e12, 2.1e12, 2.1e12 (from vibrations of 1.4, 3.5 and 5.2 THz at the site, and 2.5 and 5.0 THz across the saddle)", "r²SCAN+rVV10": "9.6e6, 1.1e8, 1.9e9, 9.0e9", "PBEsol": "2.3e7, 2.2e8, 3.1e9, 1.3e10", "RPBE": "4.7e8, 2.5e9, 1.7e10, 5.0e10", "fastest_over_slowest": "49, 22, 9.2, 5.6"}}, "routes_in_r²SCAN+rVV10": {"barrier for hopping, in the easiest direction": "Routes of this height span the whole plane. On the corrected potential one of them has 1 move, of 2.7 Å, and advances by (2.7, 0.0) Å."}, "sites_and_saddles_in_r²SCAN+rVV10": {"lowest site": {"place": "a long bridge (the lattice's own site)", "nearest_neighbours_A": "2 W at 2.57, 2 W at 2.94", "height_over_the_clean_slab's_outermost_atom_A": 1.96, "most_displaced_atom_of_the_slab": "W, by 0.06 Å", "adatom's_Bader_charge_e": -0.05, "adatom's_Hirshfeld_moment_muB": 0.0, "change_in_the_work_function_eV": -0.25, "atoms_around_the_adatom_A": "Zn 0.00 0.00 0.00; W 0.95 1.34 -1.98; W -0.95 -1.34 -1.98; W -1.81 1.28 -1.92; W 1.82 -1.28 -1.92; W 0.00 0.00 -4.13"}, "saddle of the hop": {"energy_over_the_lowest_site_eV": 0.316, "place": "a short bridge", "nearest_neighbours_A": "2 W at 2.59", "height_over_the_clean_slab's_outermost_atom_A": 2.17, "most_displaced_atom_of_the_slab": "W, by 0.04 Å", "adatom's_Bader_charge_e": 0.02, "adatom's_Hirshfeld_moment_muB": 0.0, "change_in_the_work_function_eV": -0.37, "adatom's_rough_share_of_the_motion_along_the_path": 0.99, "atoms_around_the_adatom_A": "Zn 0.00 0.00 0.00; W 1.41 -0.01 -2.17; W -1.41 0.00 -2.17; W 0.44 2.57 -2.16; W -0.44 -2.57 -2.16; W -2.29 2.58 -2.16; W 2.29 -2.58 -2.16"}}, "clean_surface": {"work_function_eV": {"r²SCAN+rVV10": 4.98, "PBEsol": 4.91, "RPBE": 4.67}, "top_layer's_d_band_centre_from_the_Fermi_level_eV": {"r²SCAN+rVV10": {"W": 0.0}}}, "free_atom": {"moment_muB": {"r²SCAN+rVV10": 0.0, "PBEsol": 0.0, "RPBE": 0.0}}, "run_times": ["r²SCAN+rVV10 relaxation of a bulk metal in the DFT code (1 atoms): 9 s on 8 vCPUs (AMD EPYC).", "r²SCAN+rVV10 relaxation of a clean slab (64 atoms): 432 s on 16 vCPUs (AMD EPYC).", "search for sites and paths on the learned potential PET-MAD-S v1.6.0 (65 atoms): 137 s on 8 vCPUs (Intel Xeon).", "r²SCAN+rVV10 single points that steer the search in the DFT code, 2 runs (65 atoms): 43 to 138 s each on 16 vCPUs (AMD EPYC).", "search for sites and paths on the learned potential PET-MAD-S v1.6.0, corrected to the DFT points so far, 2 runs (65 atoms): 187 to 323 s each on 8 vCPUs (AMD EPYC).", "r²SCAN+rVV10 points that settle a minimum, and its search for lower states, in the DFT code (65 atoms): 542 s on 16 vCPUs (AMD EPYC).", "r²SCAN+rVV10 points that settle a saddle, and its search for lower states, in the DFT code (65 atoms): 1,511 s on 16 vCPUs (Intel Xeon).", "r²SCAN+rVV10 single point of a clean slab, with the search for lower states, in the DFT code (64 atoms): 322 s on 16 vCPUs (AMD EPYC).", "r²SCAN+rVV10 states of a free atom in the DFT code (1 atoms): 23 s on 8 vCPUs (AMD EPYC).", "r²SCAN+rVV10 single points for the adatom's vibrations in the DFT code, 2 runs (65 atoms): 271 to 393 s each on 16 vCPUs (Intel Xeon, Intel Xeon 6975P-C).", "PBEsol relaxation of a bulk metal in the DFT code (1 atoms): 8 s on 8 vCPUs (AMD EPYC).", "PBEsol relaxation of a clean slab, 2 runs (64 atoms): 22 to 196 s each on 16 vCPUs (AMD EPYC).", "PBEsol single point of a clean slab, with the search for lower states, in the DFT code (64 atoms): 198 s on 16 vCPUs (AMD EPYC).", "PBEsol states of a free atom in the DFT code (1 atoms): 11 s on 8 vCPUs (AMD EPYC).", "PBEsol points that settle a minimum, and its search for lower states, in the DFT code (65 atoms): 201 s on 16 vCPUs (AMD EPYC).", "PBEsol points that settle a saddle, and its search for lower states, in the DFT code (65 atoms): 217 s on 16 vCPUs (AMD EPYC).", "RPBE relaxation of a bulk metal in the DFT code (1 atoms): 7 s on 8 vCPUs (AMD EPYC).", "RPBE relaxation of a clean slab, 2 runs (64 atoms): 18 to 209 s each on 16 vCPUs (AMD EPYC).", "RPBE single point of a clean slab, with the search for lower states, in the DFT code (64 atoms): 231 s on 16 vCPUs (AMD EPYC).", "RPBE states of a free atom in the DFT code (1 atoms): 7 s on 8 vCPUs (AMD EPYC).", "RPBE points that settle a minimum, and its search for lower states, in the DFT code (65 atoms): 221 s on 16 vCPUs (AMD EPYC).", "RPBE points that settle a saddle, and its search for lower states, in the DFT code (65 atoms): 265 s on 16 vCPUs (AMD EPYC)."]}